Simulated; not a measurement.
{"formula": "PbMnTeO6", "space_group": "P312", "property": "relaxed structure and formation energy", "method": {"name": "r²SCAN+U (U = 1.7 eV on Mn)", "program": "dft", "known_error": "On oxides and halides with a U in our tests, it missed measured formation enthalpies by 0.03 eV per atom and volumes by 1% on average. Its competing phases and elements may have used any of our builds. Put on one zero, their energies agreed within 0.13 meV per atom in nine of ten, but about one magnetic run in fifty ended in another state."}, "notes": ["A learned potential took the relaxation's first steps, and DFT finished it. No distortion of lower symmetry was looked for, except any that an order of spins or orbitals brings, so the crystal may be unstable against one.", "The values with spin–orbit coupling rest on a further run, with no atom moved and the spins started along c. All the others leave it out. In our tests on four compounds of Pb, formation energies lay 0.12 eV per atom below measured enthalpies on average without the coupling, and 0.03 below with it.", "The hull is built from a list of measured and predicted phases of these elements, in the same method. Most of those were relaxed by a learned potential and then loosely by DFT, which in a few left the potential's cell as it was.", "The energies of the metals with a U, and of O₂, F₂ and Cl₂, each have a shift that is fitted to measured formation enthalpies.", "The formation energy is relative to fcc Pb, Mn's fitted energy, trigonal Te and O₂'s fitted energy.", "Our list of phases has no other structure of this formula, so none was compared.", "Its gap is called direct or indirect in the zone of the magnetic cell, which is twice as large as the crystal's primitive cell and folds its bands.", "In our tests on oxides, the gap in r²SCAN with a U missed measured ones by 0.5 eV on average, and was about as often too wide as too narrow.", "With spin–orbit coupling a gap in r²SCAN+U is usually too narrow, so it needn't be nearer the real one than the gap without.", "r²SCAN+U can choose the wrong magnetic order, or give one to a crystal that really has none."], "structure": {"cell": {"a": 5.104, "c": 5.441}, "sites": [["Pb", "1a", 0, 0, 0], ["Mn", "1d", "1/3", "2/3", 0.5], ["Te", "1f", "2/3", "1/3", 0.5], ["O", "6l", 0.0032, 0.3818, 0.6968]], "relaxed_in": "r²SCAN+U (U = 1.7 eV on Mn)", "before_relaxation": {"source": "a calculated one from the Alexandria database", "space_group": "P312", "cell": {"a": 5.189, "c": 5.474}, "sites": [["Pb", "1a", 0, 0, 0], ["Mn", "1d", "1/3", "2/3", 0.5], ["Te", "1f", "2/3", "1/3", 0.5], ["O", "6l", 0.002, 0.3815, 0.6991]]}}, "values": {"formation_energy_eV_per_atom": -1.527, "energy_above_hull_meV_per_atom": 0, "band_gap_eV": 1.75, "gap_is_direct": false, "least_direct_gap_eV": 2.13, "density_g_per_cm3": 6.57, "volume_Å3_per_atom": 13.64, "magnetic_order": "antiferromagnetic", "kind_of_order_is_decided_in_this_method": true, "net_moment_μB_per_formula_unit": 0.0, "formation_energy_with_spin_orbit_eV_per_atom": -1.479, "band_gap_with_spin_orbit_eV": 1.65, "dimensions_of_bonding": 3, "is_polar": false, "nearest_neighbours_Å": {"Mn–O": 1.91, "Te–O": 1.93, "Pb–O": 2.55}, "neighbours": {"Pb": "6 O at 2.55 Å [PbO₆ octahedron, angles 83 to 98°]", "Mn": "6 O at 1.91 Å [MnO₆ octahedron, angles 80 to 98°]", "Te": "6 O at 1.93 Å [TeO₆ octahedron, angles 79 to 98°]", "O": "1 Mn at 1.91 Å, 1 Te at 1.93 Å (Mn–O–Te 100°) and 1 Pb at 2.55 Å"}, "lowest_mixture_of_other_formulas": [{"formula": "PbTeO4", "space_group": "C2/c", "share_of_atoms": 0.667, "formation_energy_eV_per_atom": -1.292, "structure_is_from": "OQMD"}, {"formula": "MnO2", "space_group": "P4_2/mnm", "share_of_atoms": 0.333, "formation_energy_eV_per_atom": -1.836, "structure_is_from": "the Materials Project"}], "energy_above_that_mixture_meV_per_atom": -54}, "measured": ["Measured on PbMnTeO6 (kuranakhite): density 6.71 g/cm³.", "Measured on PbMnTeO6 (kuranakhite, orthorhombic): density 6.72 g/cm³.", "Measured on PbMnTeO6 (kuranakhite, orthorhombic): density 6.66 g/cm³ (X-ray density)."], "notes_on_the_results": {"notes": ["Through its 6 O, Pb shares corners with 6 Mn and 6 Te. Through its 6 O, Mn shares edges with 3 Te, and corners with 6 Pb. Through its 6 O, Te shares edges with 3 Mn, and corners with 6 Pb.", "The relaxed crystal is itself among the listed phases, one from Alexandria.", "Occupations of the d shells' natural orbitals, out of 1 for each spin, with U = 1.7 eV on Mn: Mn, majority 0.99 × 3, 0.49 × 2 and minority 0.32 × 2, 0.13 × 2, 0.10."]}, "run_times": {"relaxation_and_ground_state": ["The learned potential PET-OMat, first guess at the structure, which DFT may not use (9 atoms): 8 s on 4 vCPUs (AMD EPYC).", "r²SCAN+U single point, 9 runs (spin-polarised): from 12 s (9 atoms, 81 k-points) to 86 s (18 atoms, 256 k-points) on 4 vCPUs, summing to 4.1 min.", "r²SCAN+U relaxation (9 atoms, 81 k-points, spin-polarised, 6 steps): 16 s on 4 vCPUs (Intel Xeon 6975P-C).", "r²SCAN+U single point (9 atoms, 4×4×4 k-mesh, light settings): 7 s on 4 vCPUs (Intel Xeon 6975P-C).", "r²SCAN+U single point with band energies, 3 runs (18 atoms, spin-polarised): from 15 s (30 k-points, bands at 13 k-points) to 3.7 min (256 k-points, bands at 78 k-points) on 4 vCPUs, summing to 5.1 min.", "r²SCAN+U single point with band energies (18 atoms, 256 k-points, bands at 21 k-points, spin-polarised): 4 s on one H100 GPU.", "r²SCAN+U+SOC single point with band energies (18 atoms, 30 k-points, bands at 13 k-points): 2.2 min on 4 vCPUs (AMD EPYC 9R45).", "r²SCAN+U+SOC single point with band energies (18 atoms, 30 k-points, with a search for the band edges over many further k-points): 4.1 min on 16 vCPUs (AMD EPYC).", "Together these used 1.9 vCPU-hours and 4 s of an H100."]}}